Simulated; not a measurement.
{"formula": "Ag2Au3Sb", "space_group": "Cmmm", "property": "electric field gradients and quadrupole couplings", "method": {"name": "r²SCAN", "program": "dft", "known_error": "These runs use's own PAW data, which differ from the ground state's."}, "notes": ["The gradients are for atoms at rest. Vzz is the tensor's principal value of largest size. A coupling is the size of eQVzz/h, for the isotope's tabulated quadrupole moment Q (Stone, IAEA, INDC(NDS)-0833, 2021). A site's number counts its element's sites in the structure's order.", "Spin–orbit coupling is left out, which can move the gradients at and beside Au and Sb. In our tests it moved some heavy elements' by next to nothing, and Bi's in Bi₂Se₃ by over half."], "caution": "Some of these results are doubtful; see the notes after them.", "structure": {"cell": {"a": 4.207, "b": 12.994, "c": 4.107}, "sites": [["Ag", "4i", 0, 0.3287, 0], ["Au", "2c", 0.5, 0, 0.5], ["Au", "4j", 0, 0.1721, 0.5], ["Sb", "2a", 0, 0, 0]], "relaxed_in": "r²SCAN", "starting_structure": "a calculated one from the Alexandria database"}, "values": {"sites": {"Ag": {"Vzz_1e21_V_per_m2": -2.69, "asymmetry": 0.06}, "Au1": {"Vzz_1e21_V_per_m2": 2.82, "asymmetry": 0.57, "Vzz_axis": "along c", "isotope": "197Au", "quadrupole_coupling_size_MHz": 37.3, "highest_NQR_line_MHz": 19.6}, "Au2": {"Vzz_1e21_V_per_m2": 5.46, "asymmetry": 0.48, "Vzz_axis": "along c", "isotope": "197Au", "quadrupole_coupling_size_MHz": 72.3, "highest_NQR_line_MHz": 37.5}, "Sb": {"Vzz_1e21_V_per_m2": -6.18, "asymmetry": 0.08, "isotope": "121Sb", "quadrupole_coupling_size_MHz": 81.2, "highest_NQR_line_MHz": 24.3}}}, "ground_state": {"method": "r²SCAN", "program": "dft", "energy_above_hull_meV_per_atom": 87, "magnetic_order": "none"}, "notes_on_the_results": {"notes": ["At Au1, a coarser mesh of k-points changes the gradient by 22%.", "By Löwdin's projections in the DFT code, Au1's d orbitals hold 9.73 electrons, and dxy + dx²−y² − (dxz + dyz)/2 − dz² is +0.02, with z along the axis of Vzz; Au2's d orbitals hold 9.78 electrons, and dxy + dx²−y² − (dxz + dyz)/2 − dz² is 0.00, with z along the axis of Vzz. These counts move charge from anions to cations, so they compare only between sites with like neighbours, and to about 0.03 electron. A positive imbalance makes Vzz more positive, but uneven p orbitals, which aren't counted, often outweigh it.", "The gradient at Au1 and Au2 is less sure than the known error says. Those of linear gold(I) were 11 to 38% too small, and those of square-planar gold(III) up to 1.9 mm/s off, most of all where the measured one is near zero.", "At Ag and Sb, a coarser mesh of k-points may change the gradient by up to a quarter, or by 0.04 × 10²¹ V/m² where it is small."]}, "run_times": {"this_property": ["r²SCAN single point with electric field gradients (6 atoms, 3,600 k-points): 1.8 min on 4 vCPUs (Intel Xeon).", "r²SCAN single point with electric field gradients on a coarser k-mesh as a check (6 atoms, 1,728 k-points): 46 s on 4 vCPUs (Intel Xeon).", "r²SCAN single point (6 atoms, 768 k-points): 15 s on 4 vCPUs (AMD EPYC).", "Together these used 11 vCPU-minutes."]}}